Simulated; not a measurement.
{"formula": "NaTlReCl6", "space_group": "P-31c", "property": "band gap", "method": {"name": "HSE06, without phonons or spin–orbit coupling", "program": "dft", "known_error": "In our one test on a magnet of a 4d or 5d metal HSE06's gap was about 2 eV wider than the measured one, and in 44 magnetic insulators of 3d metals it missed by 0.7 eV on average."}, "notes": ["Whether the gap is direct is judged in the zone of the magnetic cell, which is twice as large as the crystal's primitive cell and folds its bands.", "Excitations within a partly filled d shell can absorb light far below this gap.", "Spin–orbit coupling, which is left out, may change this gap.", "The remaining notes are on the crystal's structure and ground state.", "The magnetic orders were compared without spin–orbit coupling, which is strong on Re, and can change which is lowest.", "r²SCAN+rVV10 can choose the wrong magnetic order, or give one to a crystal that really has none."], "caution": "The crystal's structure or ground state is in some doubt; see the notes after the results.", "values": {"band_gap_eV": 2.81, "gap_type": "indirect", "least_direct_gap_eV": 2.88, "band_gap_with_spin_orbit_eV": null}, "structure": {"cell": {"a": 6.817, "c": 12.764}, "sites": [["Na", "2c", "1/3", "2/3", 0.25], ["Tl", "2b", 0, 0, 0], ["Re", "2d", "2/3", "1/3", 0.25], ["Cl", "12i", 0.044, 0.3927, 0.6421]], "relaxed_in": "r²SCAN+rVV10", "starting_structure": "a calculated one from the Alexandria database"}, "ground_state": {"method": "r²SCAN+rVV10", "program": "dft", "energy_above_hull_meV_per_atom": 64, "band_gap_eV": 1.83, "band_gap_with_spin_orbit_eV": 1.61, "magnetic_order": "antiferromagnetic"}, "notes_on_the_results": {"notes": ["HSE06 with spin–orbit coupling isn't set up here for magnets. The change that the coupling makes in r²SCAN+rVV10 would leave a gap of 2.59 eV, but what it does to this partly filled shell there needn't hold in HSE06.", "The remaining notes are on the crystal's structure and ground state.", "The ground state's band edges weren't searched for again with spin–orbit coupling, so its gap with that may be too wide."]}, "run_times": {"this_property": ["HSE06 single point with band energies (36 atoms, 6 k-points, bands at 9 k-points, spin-polarised): 2.0 min on 32 vCPUs (Intel Xeon)."]}}